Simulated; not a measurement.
{"formula": "Na3Cr3TiS8", "space_group": "R-3m", "property": "relaxed structure and formation energy", "method": {"name": "r²SCAN", "program": "dft", "known_error": "On compounds other than oxides and halides in our tests, it missed measured formation enthalpies by 0.06 eV per atom and volumes by 1.6% on average. Its competing phases and elements may have used any of our builds. Put on one zero, their energies agreed within 0.13 meV per atom in nine of ten, but about one magnetic run in fifty ended in another state."}, "notes": ["A learned potential took the relaxation's first steps, and DFT finished it. No distortion of lower symmetry was looked for, except any that an order of spins or orbitals brings, so the crystal may be unstable against one.", "The hull is built from a list of measured and predicted phases of these elements, in the same method. Most of those were relaxed by a learned potential and then loosely by DFT, which in a few left the potential's cell as it was.", "In our tests the cohesive energies of 22 transition metals missed by 0.4 eV per atom on average, and a compound carries its elements' errors in proportion.", "A label such as S1 counts that element's sites, in the structure's order.", "The formation energy is relative to bcc Na, antiferromagnetic bcc Cr, ω-Ti (lower in r²SCAN than its usual form) and orthorhombic S₈.", "Our list of phases has no other structure of this formula, so none was compared.", "Its gap is called direct or indirect in the zone of the magnetic cell, which is twice as large as the crystal's primitive cell and folds its bands.", "r²SCAN can choose the wrong magnetic order, or give one to a crystal that really has none."], "caution": "Some of these results are doubtful; see the notes after them.", "values": {"formation_energy_eV_per_atom": -1.314, "energy_above_hull_meV_per_atom": 7, "cohesive_energy_eV_per_atom": 4.11, "band_gap_eV": 1.11, "gap_is_direct": true, "least_direct_gap_eV": 1.11, "density_g_per_cm3": 3.11, "volume_Å3_per_atom": 18.86, "magnetic_order": "antiferromagnetic", "kind_of_order_is_decided_in_this_method": true, "net_moment_μB_per_formula_unit": 0.0, "dimensions_of_bonding": 3, "is_polar": false, "nearest_neighbours_Å": {"Cr–S": 2.42, "Ti–S": 2.45, "Na–S": 2.83}, "neighbours": {"Na": "6 S (4 at 2.83 and 2 at 2.84 Å) [NaS₆ octahedron, angles 77 to 103°]", "Cr": "6 S (2 at 2.42 and 4 at 2.43 Å) [CrS₆ octahedron]", "Ti": "6 S at 2.45 Å [TiS₆ octahedron]", "S1": "3 Cr at 2.42 Å and 3 Na at 2.84 Å", "S2": "2 Cr at 2.43 Å, 1 Ti at 2.45 Å and 2 Na at 2.83 Å"}, "shortest_distances_of_other_pairs_Å": {"Na–Na": 3.51, "Cr–Cr": 3.51, "Cr–Ti": 3.51, "Na–Cr": 3.88, "Na–Ti": 3.88}, "lowest_mixture_of_other_formulas": [{"formula": "Na2Cr2TiS6", "space_group": "C2/m", "share_of_atoms": 0.733, "formation_energy_eV_per_atom": -1.341, "structure_is_from": "Alexandria"}, {"formula": "NaCrS2", "space_group": "R-3m", "share_of_atoms": 0.267, "formation_energy_eV_per_atom": -1.269, "structure_is_from": "the Materials Project"}], "energy_above_that_mixture_meV_per_atom": 7}, "structure": {"cell": {"a": 7.026, "c": 19.857}, "sites": [["Na", "9d", 0.5, 0, 0.5], ["Cr", "9e", 0.5, 0, 0], ["Ti", "3a", 0, 0, 0], ["S", "6c", 0, 0, 0.2668], ["S", "18h", 0.1652, 0.8348, 0.599]], "relaxed_in": "r²SCAN", "before_relaxation": {"source": "a calculated one from the Alexandria database", "space_group": "R-3m", "cell": {"a": 7.041, "c": 20.006}, "sites": [["Na", "9d", 0.5, 0, 0.5], ["Cr", "9e", 0.5, 0, 0], ["Ti", "3a", 0, 0, 0], ["S", "6c", 0, 0, 0.2681], ["S", "18h", 0.1645, 0.8355, 0.5996]]}}, "notes_on_the_results": {"notes": ["Through its 6 S, Na shares edges with 4 Na, 4 Cr and 2 Ti, and corners with 6 Cr. Through its 6 S, Cr shares edges with 4 Na, 4 Cr and 2 Ti, and corners with 6 Na. Through its 6 S, Ti shares edges with 6 Na and 6 Cr.", "In its magnetic order, a distortion strains the crystal by up to 0.2% and shifts atoms by up to 0.02 Å, which is averaged out in the structure that is given.", "Without a U, the gap in r²SCAN of a compound with moments on an open d shell can be several times too narrow."]}, "run_times": {"relaxation_and_ground_state": ["The learned potential PET-OMat, first guess at the structure, which DFT may not use (15 atoms): 8 s on 4 vCPUs (AMD EPYC).", "r²SCAN single point, 6 runs: from 13 s (15 atoms, 50 k-points, spin-polarised, light settings) to 23 s (30 atoms, 25 k-points, spin-polarised, light settings) on 4 vCPUs (Intel Xeon), summing to 1.7 min.", "r²SCAN single point, 6 runs (spin-polarised): from 10 s (15 atoms, 200 k-points) to 40 s (30 atoms, 100 k-points) on 16 vCPUs (Intel Xeon), summing to 2.4 min.", "r²SCAN relaxation, 2 runs (spin-polarised): 9 s (15 atoms, 50 k-points, 6 steps) and 23 s (30 atoms, 18 k-points, 5 steps) on 16 vCPUs (Intel Xeon).", "r²SCAN single point with band energies, 2 runs (30 atoms, 100 k-points, spin-polarised): 67 s (bands at 12 k-points) and 1.8 min (bands at 55 k-points) on 16 vCPUs (Intel Xeon).", "Together these used 1.7 vCPU-hours."]}}